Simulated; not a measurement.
{"formula": "Hf3Zr3CoAs2", "space_group": "P-62m", "property": "plasma frequency and Fermi velocity", "method": {"name": "r²SCAN", "program": "The DFT code and BoltzTraP2 26.3.1", "known_error": "In our tests on 28 metals, its plasma frequencies missed the measured ones by 13% in the median and were mostly too high, most of all in the magnets Fe and FeSn, at 1.7 and 2.6 times the measured."}, "notes": ["BoltzTraP2 interpolated the bands from 120 irreducible k-points. The sums over the Fermi surface are at 300 K, without spin–orbit coupling. The plasma frequency is Drude's, unscreened. All electrons are taken to have one mean free path λ, which isn't calculated. Correlations that make electrons heavier are left out."], "structure": {"cell": {"a": 7.469, "c": 3.542}, "sites": [["Hf", "3f", 0.2442, 0, 0], ["Zr", "3g", 0.5884, 0, 0.5], ["Co", "1b", 0, 0, 0.5], ["As", "2c", "1/3", "2/3", 0]], "relaxed_in": "r²SCAN", "starting_structure": "a calculated one from the Open Quantum Materials Database"}, "values": {"plasma_frequency_eV": 3.38, "rms_fermi_velocity_1e5_m_per_s": 3.57, "resistivity_times_mean_free_path_1e-16_ohm_m2": 15.8, "lowest_plasma_frequency_eV": 1.99, "highest_plasma_frequency_eV": 5.13, "resistivity_times_mean_free_path_along_best_axis_1e-16_ohm_m2": 7.06, "resistivity_times_mean_free_path_along_worst_axis_1e-16_ohm_m2": 41.0}, "ground_state": {"method": "r²SCAN", "program": "dft", "energy_above_hull_meV_per_atom": 0, "magnetic_order": "none"}, "notes_on_the_results": {"notes": ["The plasma frequency is 1.99 eV in the ab plane and 5.13 along c, with a root mean square of 3.38. On their own k-mesh, these sums have 0.65 states per eV and atom at the Fermi level.", "The resistivity times λ is 41.0 × 10⁻¹⁶ Ω m² in the ab plane and 7.06 along c, with a harmonic mean of 15.8."]}, "run_times": {"this_property": ["r²SCAN single point with band energies, 2 runs (9 atoms, 297 k-points): 40 s (bands at 56 k-points) and 50 s (bands at 120 k-points) on 4 vCPUs (AMD EPYC).", "r²SCAN single point with band energies (9 atoms, 297 k-points, bands at 320 k-points): 24 s on 16 vCPUs (AMD EPYC).", "BoltzTraP2, band interpolation and Boltzmann transport, 2 runs (9 atoms, 7 bands): 5 s (56 irreducible k-points) and 6 s (120 irreducible k-points) on 4 vCPUs (Intel Xeon).", "Together these used 13 vCPU-minutes."]}}